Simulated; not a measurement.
{"formula": "C10H5ClO3", "space_group": "P-1", "property": "orbital make-up of the electronic states", "method": {"name": "r²SCAN+rVV10, with Löwdin's projections of the states", "program": "our DFT code", "known_error": "In our tests on 61 crystals, our DFT code and VASP agreed within 0.05 eV on a centre and 1 point on a share nine times in ten, but another choice of orbitals often changes a share by 10 to 60% of itself, and typically moves a centre by 0.1 eV, or by 0.3 for an early metal's d and 0.7 for a metal's p."}, "notes": ["Our DFT code projects the states on free atoms' orbitals, made orthogonal by Löwdin's method, and our own script averages over energy, so counts and shares are approximate.", "A shell's centre is the mean energy of the middle 80% of its filled states, over all its element's atoms, and its marks are the means around their 10% and 90% points. Its count includes its share of the bonds, so a formally empty shell has one too.", "Energies are from the valence-band top, and states are counted down to −12 eV. A shell may have gaps between its marks, so its centre is a mean and needn't be a level. Weight in a distant band can pull a mark far out, and the centre too.", "The shares of the highest filled and the lowest empty state are means over any states that are degenerate with them. Those within 0.3 eV can differ, since a flatter band nearby can outweigh that state.", "The rest of the states lies in shells that aren't named, such as most elements' outer s, or in no orbital, as between the atoms.", "The remaining notes are on the crystal's structure and ground state.", "In a crystal of molecules, the gap in r²SCAN+rVV10 was typically 35 to 45% narrower than by G₀W₀ in our tests."], "caution": "Some of these results are doubtful; see the notes after them.", "structure": {"cell": {"a": 6.527, "b": 6.77, "c": 10.173, "alpha": 71.17, "beta": 85.38, "gamma": 69.55}, "sites": [["C", "2i", 0.0257, 0.1973, 0.3497], ["C", "2i", 0.0502, 0.2933, 0.6952], ["C", "2i", 0.0713, 0.2623, 0.8437], ["C", "2i", 0.0731, 0.7433, 0.9255], ["C", "2i", 0.1186, 0.7199, 0.07], ["C", "2i", 0.1411, 0.2046, 0.1203], ["C", "2i", 0.1928, 0.171, 0.2574], ["C", "2i", 0.1902, 0.7466, 0.6953], ["C", "2i", 0.2406, 0.7187, 0.8309], ["C", "2i", 0.2713, 0.2202, 0.8987], ["H", "2i", 0.0634, 0.1795, 0.4556], ["H", "2i", 0.1194, 0.6541, 0.3448], ["H", "2i", 0.3608, 0.1271, 0.2908], ["H", "2i", 0.4165, 0.2115, 0.8382], ["H", "2i", 0.4071, 0.6739, 0.8672], ["O", "2i", 0.2054, 0.2637, 0.6198], ["O", "2i", 0.3019, 0.6908, 0.1123], ["O", "2i", 0.3112, 0.1876, 0.0312], ["Cl", "2i", 0.3963, 0.7113, 0.5783]], "relaxed_in": "r²SCAN+rVV10", "starting_structure": "a measured one from the Crystallography Open Database"}, "values": {"filled_shells": {"C 2p": {"electrons_per_atom": 2.6, "centre_eV": -5.3, "lower_mark_eV": -10.1, "upper_mark_eV": -1.0}, "H 1s": {"electrons_per_atom": 0.7, "centre_eV": -6.06, "lower_mark_eV": -10.4, "upper_mark_eV": -2.4}, "O 2p": {"electrons_per_atom": 4.4, "centre_eV": -3.86, "lower_mark_eV": -7.9, "upper_mark_eV": -0.3}, "Cl 3p": {"electrons_per_atom": 5.0, "centre_eV": -2.76, "lower_mark_eV": -6.2, "upper_mark_eV": -0.8}}, "shares_within_0.3_eV_of_the_valence_band_top_percent": {"O 2p": 55, "C 2p": 31, "Cl 3p": 8, "H 1s": 4, "the rest": 2}, "shares_within_0.3_eV_of_the_conduction_band_bottom_percent": {"C 2p": 74, "O 2p": 21, "Cl 3p": 1, "the rest": 4}, "shares_of_the_highest_filled_state_percent": {"O 2p": 65, "C 2p": 22, "Cl 3p": 5, "H 1s": 4, "the rest": 3}, "shares_of_the_lowest_empty_state_percent": {"C 2p": 73, "O 2p": 22, "Cl 3p": 1, "the rest": 4}}, "ground_state": {"method": "r²SCAN+rVV10", "program": "our DFT code", "energy_above_hull_meV_per_atom": 308, "magnetic_order": "none"}, "notes_on_the_results": {"notes": ["What a shell has below the lowest energy that is counted, as in the 2s bands of N, O and F, is left out, so its count can be short. That limit may run through a band here, so the marks and centres of C 2p and H 1s may depend on it."]}, "run_times": {"this_property": ["Our DFT code, r²SCAN+rVV10 single point with density of states (38 atoms, 48 k-points, 486-point k-mesh for the density of states): 1.8 min on 16 vCPUs (Intel Xeon)."]}}